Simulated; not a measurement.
{"formula": "Zr4TaIn3", "space_group": "I4/mmm", "property": "optical response and colour of a metal", "method": {"name": "r²SCAN", "program": "dft", "known_error": "In our tests on 21 metals, its reflectance near 633 nm missed the measured one by 4 percentage points in the median, but by 19 to 28 in copper, TiN and AuAl₂, and in an earlier test by 38 in VN."}, "notes": ["The spectrum is that of independent particles, without local fields or spin–orbit coupling. The free electrons' damping isn't calculated, but taken as 0.1 eV. The transitions between bands are smeared by 0.1 eV, and their lifetimes, which would smooth peaks and dips, are left out.", "A reflectance is a flat surface's at normal incidence, and the colour is that of its mirror reflection in daylight. They and ε are means over polarisations. The film is free-standing and has that mean ε, and the sunlight is AM1.5G. The sphere is far smaller than the wavelength, and a value for a range is a mean over photon energy.", "The lowest plasmon is taken as the first energy at which ε₁ rises through zero with an ε₂ under 2, or under 5 if that zero is sharp. The strongest peak of energy loss can lie far higher. Over 8 eV ε₁ often grazes zero, so the plasmon can be many eV wide, and another zero could have counted. Its energy hasn't been tested against measurement."], "structure": {"cell": {"a": 4.833, "c": 14.754}, "sites": [["Zr", "8g", 0, 0.5, 0.1201], ["Ta", "2a", 0, 0, 0], ["In", "2b", 0, 0, 0.5], ["In", "4e", 0, 0, 0.2443]], "relaxed_in": "r²SCAN", "starting_structure": "a calculated one from the Alexandria database"}, "values": {"unscreened_plasma_energy_of_free_electrons_eV": 1.86, "least_unscreened_plasma_energy_over_polarisations_eV": 1.66, "polarisation_of_plasmon_and_onset": "across c", "lowest_plasmon_eV": 14.79, "interband_onset_eV": null, "reflectance_percent": {"450 nm": 52, "550 nm": 57, "633 nm": 58, "650 nm": 58}, "permittivity_at_633_nm": {"ε1": 3.7, "ε2": 29}, "interband_ε2": {"0.5 eV": 42, "0.75 eV": 44, "1 eV": 32, "1.25 eV": 34, "1.5 eV": 35, "2 eV": 29, "3 eV": 16, "5 eV": 9.7}, "colour_CIELAB": {"L*": 80, "a*": -1, "b*": 4, "C*": 5}, "sunlight_absorbed_by_an_opaque_piece_percent": 43, "daylight_through_a_10_nm_film_percent": 17, "width_of_hyperbolic_range_eV": 0.0, "absorption_of_a_small_sphere_in_water_um2_per_um3": {"400 to 700 nm": 12, "700 to 1350 nm": 3.4}, "mean_interband_ε2_from_800_to_2500_nm": 37}, "ground_state": {"method": "r²SCAN", "program": "dft", "energy_above_hull_meV_per_atom": 59, "magnetic_order": "none"}, "notes_on_the_results": {"notes": ["The free electrons' plasma energy is 1.86 eV (2.0 across c and 1.7 along c). The plasmon is given for light polarised across c, where the crystal conducts best. That polarisation's ε₁ first rises through zero at 0.21 eV, but with an ε₂ of 76 that is too damped to count as a plasmon. The lowest zero that is sharp, or has little loss, is the plasmon at 14.79 eV.", "For light polarised across c, the ε₂ of the transitions between bands is already over 1 at 0.3 eV, the lowest energy that is looked at, so no onset is given. A clear window, in which it stays under 1 just above the plasmon, is looked for only where the plasmon lies under 5 eV.", "At 633 nm, depending on the polarisation, it reflects 60% across c and 54% along c, a contrast of 6 points.", "The absorption of a small sphere of it in water has no strong, clear peak between 0.5 and 5 eV, but rises to 54 μm² per μm³ by 5 eV. The sphere's plasmon needs ε₁ near −3.5 and a small ε₂.", "From 1.97 eV to 2.55 eV, ε₁ is negative for one polarisation and positive for another, and that is the widest of several such stretches. But to count as hyperbolic it has to be larger in size than ε₂ in both, and no such range is 0.05 eV wide. Within that stretch it comes nearest at 2.35 eV, where ε is −2.9 + 22i across c and 3.3 + 25i along c."]}, "run_times": {"this_property": ["r²SCAN single point with independent-particle optics (8 atoms, 400 k-points, 200-point k-mesh for the optics, 126 bands, k·p interpolation between the k-points): 58 s on 4 vCPUs (AMD EPYC)."]}}